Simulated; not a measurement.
{"material": "amorphous Sb₆₀Se₄₀", "nominal_atomic_percent": {"Sb": 60.0, "Se": 40.0}, "how_its_cells_were_made": "A learned potential (a NEP) cooled 6 melts of about 100 atoms (starting temperature 1200 K) at 0.7 to 2.1 K/ps, under 0.3 GPa, and another, PET-MAD, annealed them. VASP, in r²SCAN+rVV10 without spin, then relaxed each glass's atoms and volume at 0 K. The melts were cooled under a load, which was chosen to bring six trial glasses near their measured densities. So fast a quench leaves more disorder than a real glass has, and the composition may really crystallise or unmix.", "cell": "Number 6 of 6. One cell's values scatter about the glass's.", "atoms_in_the_cell": {"Sb": 60, "Se": 40}, "structure": {"method": "A learned potential's quench, last relaxed in r²SCAN+rVV10 by our DFT code.", "cubic_cell_side_angstrom": 14.461, "positions_angstrom": {"Sb": [[3.88, 12.16, 0.92], [8.15, 2.87, 9.99], [12.52, 11.13, 12.58], [12.99, 0.79, 11.36], [5.6, 0.67, 9.36], [0.25, 3.33, 2.82], [2.98, 7.62, 9.57], [8.2, 0.33, 6.63], [1.39, 11.01, 3.58], [10.06, 11.02, 6.74], [10.15, 6.04, 6.69], [7.22, 2.88, 4.85], [9.62, 5.53, 1.37], [9.08, 0.81, 11.78], [10.01, 12.98, 1.24], [1.58, 10.87, 6.54], [2.96, 13.83, 9.45], [1.41, 13.88, 13.23], [13.9, 4.27, 12.49], [5.08, 2.84, 11.23], [7.03, 8.72, 8.01], [6.78, 14.37, 2.75], [4.47, 1.98, 4.78], [7.11, 4.71, 7.15], [1.32, 3.84, 10.2], [3.22, 8.38, 2.9], [14.05, 13.14, 2.32], [13.46, 3.95, 6.96], [2.82, 5.56, 6.35], [4.83, 1.78, 1.69], [8.64, 9.86, 11.23], [7.07, 9.35, 2.09], [9.5, 5.08, 11.33], [11.34, 7.54, 13.16], [10.35, 9.61, 4.14], [6.16, 7.1, 5.77], [5.43, 6.91, 0.12], [7.84, 4.63, 13.67], [8.35, 7.48, 3.93], [14.15, 7.97, 5.47], [1.05, 7.69, 13.01], [4.64, 13.51, 4.77], [4.09, 5.4, 3.2], [3.99, 11.13, 9.73], [10.16, 1.58, 8.33], [6.8, 13.49, 11.46], [4.68, 4.48, 8.66], [11.63, 2.02, 0.61], [3.36, 4.84, 0.41], [13.59, 13.86, 7.84], [11.3, 2.66, 5.49], [6.15, 12.74, 7.16], [2.91, 2.79, 7.15], [13.84, 9.52, 8.66], [5.35, 7.9, 11.86], [7.96, 1.81, 14.3], [2.1, 13.68, 6.73], [11.14, 13.78, 9.76], [1.48, 10.0, 10.66], [12.81, 0.24, 5.15]], "Se": [[0.95, 5.95, 4.43], [12.04, 5.61, 0.29], [7.45, 10.67, 6.09], [11.95, 11.58, 2.25], [14.23, 1.73, 0.77], [11.79, 5.3, 8.52], [0.61, 1.71, 4.8], [6.59, 10.03, 12.77], [10.56, 0.7, 2.58], [7.03, 6.62, 10.42], [13.99, 2.13, 8.78], [3.62, 8.89, 0.35], [6.56, 4.66, 2.82], [1.11, 6.13, 0.69], [11.79, 14.25, 13.62], [5.09, 9.9, 3.79], [9.44, 8.0, 0.63], [10.0, 13.34, 5.39], [9.61, 8.16, 8.13], [8.15, 11.94, 9.74], [9.97, 10.87, 13.25], [13.21, 9.09, 14.2], [11.57, 3.27, 11.8], [11.91, 9.81, 10.39], [8.54, 11.33, 3.08], [4.04, 10.1, 7.34], [13.03, 11.37, 6.87], [6.42, 12.73, 0.77], [13.56, 6.64, 11.45], [2.76, 5.92, 11.61], [12.18, 3.79, 3.19], [5.55, 1.16, 13.48], [0.65, 11.83, 0.28], [3.58, 12.53, 12.78], [2.56, 2.15, 11.76], [1.08, 6.48, 8.13], [2.84, 0.04, 1.64], [13.97, 9.25, 3.23], [11.82, 7.01, 4.87], [0.14, 13.05, 11.05]]}}, "density": {"method": "The volume that VASP's r²SCAN+rVV10 gave after the learned potential's quench.", "known_error": "It was about 4% under the measured density in 32 chalcogenide glasses and films.", "g_per_cm3": 5.75}, "thermal_conductivity": {"method": "Calculated by the harmonic theory of Allen and Feldman, in r²SCAN+rVV10 without spin, by our plane-wave PAW DFT code. That relaxed the cell's atoms again at its volume, to 0.003 eV/Å, and found its force constants by perturbation theory, at 300 eV and Γ. They were interpolated to 4×4×4 wavevectors. The long-ranged forces of the Born charges are left out in this cell, where the filled and empty levels at that k-point, which may be a defect's, lie within 0.5 eV, and the levels there are smeared by 0.05 eV. A mode's diffusivity sums its couplings to the others by the heat flux, and we gave that sum's delta function a Gaussian's standard deviation of 0.31 meV, which is four spacings of the lower half of the modes. The modes have Bose–Einstein statistics, and the structure is frozen at every temperature. Anharmonicity, the long free paths of sound waves, any electrons' heat and a film's interfaces are left out.", "known_error": "It usually reads low, and it failed its check on changes. For about 35 chalcogenide glasses and films at room temperature, it gave a median of about 0.75 of the measured value, and 0.6 to 1.15 for eight in ten. Most bulk selenides read about 0.7, as did Ge₂Sb₂Te₅, the best-measured film, while one laboratory's films and two Te-rich glasses mostly read high. It followed the changes among bulk Ge–Ga–Se glasses, but among like tellurides it did worse than assuming none. Other temperatures are unchecked, and many such glasses soften or crystallise below 600 K.", "at_300_k_w_per_m_k": 0.187, "along_x_y_and_z_at_300_k_w_per_m_k": [0.201, 0.186, 0.175], "by_temperature_w_per_m_k": {"100 K": 0.171, "150 K": 0.181, "200 K": 0.184, "250 K": 0.186, "300 K": 0.187, "400 K": 0.188, "500 K": 0.189, "600 K": 0.189}}, "notes_on_the_results": {"remarks": ["2 of the 6 melts showed Bragg peaks at first, and ended amorphous only when cooled again, faster."]}, "run_times": ["r²SCAN+rVV10 relaxation, perturbation theory and Allen–Feldman sums in our DFT code (100 atoms): 929 s on 16 vCPUs (AMD EPYC)."]}